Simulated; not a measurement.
{"formula": "ScIr", "space_group": "Pm-3m", "property": "magnetic order and moments", "units": {"net spin moment": "μB per formula unit"}, "notes": ["The measured volume is a single paper's, mostly at room temperature, and other papers' can differ from it by 1 or 2%.", "A ground state's magnetic order is among collinear orders.", "A ground state's net spin moment is of the spins alone.", "A hybrid's magnetic order is among a few collinear orders from r²SCAN's search.", "The starting structure is a measured one from the Crystallography Open Database, with 2 atoms in the primitive cell.", "Each ground state has the lowest of a few collinear magnetic orders, which needn't be the real crystal's.", "A method without structure_from relaxed the crystal itself. Its time sums all of its runs on this crystal, with any search of magnetic orders. A method with structure_from starts from that ground state, whose runs its time leaves out, and so does one with relaxed_again_from, which then relaxes the crystal by its own method. Runs on elements and free atoms, which many crystals share, are mostly left out too. Machines differ, so like runs' times can differ severalfold. K-points are counted before symmetry."], "calculated": {"the local density approximation": [{"method": "LDA", "program": "our DFT code", "values": {"magnetic order": "none", "net spin moment": 0.0}, "volume_above_measured_percent": -4.1, "vCPU_hours": 0.033, "longest_run": "Our DFT code, LDA relaxation (2 atoms, 6,912 k-points, 4 steps): 8 s on 4 vCPUs (AMD EPYC)"}], "GGAs": [{"method": "AM05", "program": "VASP 6.6.1", "values": {"magnetic order": "none", "net spin moment": 0.0}, "volume_above_measured_percent": -1.9}, {"method": "BLYP", "program": "our DFT code", "values": {"magnetic order": "none", "net spin moment": 0.0}, "volume_above_measured_percent": 6.3, "vCPU_hours": 0.037, "longest_run": "Our DFT code, BLYP relaxation (2 atoms, 6,912 k-points, 4 steps): 9 s on 4 vCPUs (Intel Xeon)"}, {"method": "PBE", "program": "VASP 6.6.1", "values": {"magnetic order": "none", "net spin moment": 0.0}, "volume_above_measured_percent": 2.1}, {"method": "PBE", "program": "our DFT code", "values": {"magnetic order": "none", "net spin moment": 0.0}, "volume_above_measured_percent": 2.1, "vCPU_hours": 0.031, "longest_run": "Our DFT code, PBE relaxation (2 atoms, 2,916 k-points, 5 steps): 6 s on 4 vCPUs (Intel Xeon)"}, {"method": "PBEsol", "program": "our DFT code", "values": {"magnetic order": "none", "net spin moment": 0.0}, "volume_above_measured_percent": -1.6, "vCPU_hours": 0.04, "longest_run": "Our DFT code, PBEsol relaxation (2 atoms, 6,912 k-points, 4 steps): 10 s on 4 vCPUs (AMD EPYC)"}, {"method": "PBEsol", "program": "VASP 6.6.1", "values": {"magnetic order": "none", "net spin moment": 0.0}, "volume_above_measured_percent": -1.6}, {"method": "revPBE", "program": "our DFT code", "values": {"magnetic order": "none", "net spin moment": 0.0}, "volume_above_measured_percent": 3.7, "vCPU_hours": 0.036, "longest_run": "Our DFT code, revPBE relaxation (2 atoms, 2,916 k-points, 5 steps): 8 s on 4 vCPUs (AMD EPYC)"}, {"method": "RPBE", "program": "our DFT code", "values": {"magnetic order": "none", "net spin moment": 0.0}, "volume_above_measured_percent": 4.4, "vCPU_hours": 0.034, "longest_run": "Our DFT code, RPBE relaxation (2 atoms, 2,916 k-points, 5 steps): 9 s on 4 vCPUs (AMD EPYC)"}], "GGAs with dispersion forces": [{"method": "BEEF-vdW", "program": "VASP 6.6.1", "values": {"magnetic order": "none", "net spin moment": 0.0}, "volume_above_measured_percent": 2.7}, {"method": "optB86b-vdW", "program": "VASP 6.6.1", "values": {"magnetic order": "none", "net spin moment": 0.0}, "volume_above_measured_percent": -0.1}, {"method": "optB88-vdW", "program": "VASP 6.6.1", "values": {"magnetic order": "none", "net spin moment": 0.0}, "volume_above_measured_percent": 1.5}, {"method": "PBE+D3", "program": "our DFT code", "values": {"magnetic order": "none", "net spin moment": 0.0}, "volume_above_measured_percent": -1.4, "vCPU_hours": 0.034, "longest_run": "Our DFT code, PBE+D3 relaxation (2 atoms, 2,916 k-points, 5 steps): 6 s on 4 vCPUs (Intel Xeon)"}, {"method": "rev-vdW-DF2", "program": "VASP 6.6.1", "values": {"magnetic order": "none", "net spin moment": 0.0}, "volume_above_measured_percent": 0.2}, {"method": "revPBE+D3", "program": "our DFT code", "values": {"magnetic order": "none", "net spin moment": 0.0}, "volume_above_measured_percent": -2.9, "vCPU_hours": 0.034, "longest_run": "Our DFT code, revPBE+D3 relaxation (2 atoms, 6,912 k-points, 4 steps): 8 s on 4 vCPUs (AMD EPYC)"}, {"method": "rVV10", "program": "VASP 6.6.1", "values": {"magnetic order": "none", "net spin moment": 0.0}, "volume_above_measured_percent": 4.1}, {"method": "vdW-DF-cx", "program": "VASP 6.6.1", "values": {"magnetic order": "none", "net spin moment": 0.0}, "volume_above_measured_percent": -1.2}, {"method": "vdW-DF2", "program": "VASP 6.6.1", "values": {"magnetic order": "none", "net spin moment": 0.0}, "volume_above_measured_percent": 9.1}, {"method": "vdW-DF3-opt2", "program": "VASP 6.6.1", "values": {"magnetic order": "none", "net spin moment": 0.0}, "volume_above_measured_percent": -0.2}], "meta-GGAs": [{"method": "LAK", "program": "VASP 6.6.1", "values": {"magnetic order": "none", "net spin moment": 0.0}, "volume_above_measured_percent": 3.5}, {"method": "MS2", "program": "VASP 6.6.1", "values": {"magnetic order": "none", "net spin moment": 0.0}, "volume_above_measured_percent": -0.4}, {"method": "revTPSS", "program": "VASP 6.6.1", "values": {"magnetic order": "none", "net spin moment": 0.0}, "volume_above_measured_percent": -1.0}, {"method": "r²SCAN", "program": "our DFT code", "values": {"magnetic order": "none", "net spin moment": 0.0}, "volume_above_measured_percent": 0.6, "vCPU_hours": 0.051, "longest_run": "Our DFT code, r²SCAN relaxation (2 atoms, 6,912 k-points, 2 steps): 13 s on 4 vCPUs (AMD EPYC)"}, {"method": "r²SCAN", "program": "VASP 6.6.1", "values": {"magnetic order": "none", "net spin moment": 0.0}, "volume_above_measured_percent": 0.5}, {"method": "r²SCAN", "program": "ABINIT 10.8.3", "values": {"magnetic order": "none", "net spin moment": 0.0}, "volume_above_measured_percent": 0.7}, {"method": "r²SCAN+D3", "program": "our DFT code", "values": {"magnetic order": "none", "net spin moment": 0.0}, "volume_above_measured_percent": -1.0, "vCPU_hours": 0.054, "longest_run": "Our DFT code, r²SCAN+D3 relaxation (2 atoms, 2,916 k-points, 5 steps): 11 s on 4 vCPUs (Intel Xeon)"}, {"method": "r²SCAN+D4", "program": "our DFT code", "values": {"magnetic order": "none", "net spin moment": 0.0}, "volume_above_measured_percent": -0.5, "vCPU_hours": 0.052, "longest_run": "Our DFT code, r²SCAN+D4 relaxation (2 atoms, 2,916 k-points, 5 steps): 11 s on 4 vCPUs (AMD EPYC)"}, {"method": "r²SCAN+rVV10", "program": "our DFT code", "values": {"magnetic order": "none", "net spin moment": 0.0}, "volume_above_measured_percent": -0.4, "vCPU_hours": 0.073, "longest_run": "Our DFT code, r²SCAN+rVV10 relaxation (2 atoms, 2,916 k-points, 5 steps): 16 s on 4 vCPUs (AMD EPYC)"}, {"method": "SCAN", "program": "VASP 6.6.1", "values": {"magnetic order": "none", "net spin moment": 0.0}, "volume_above_measured_percent": -0.9}], "hybrid functionals": [{"method": "B3LYP", "program": "our DFT code", "values": {"magnetic order": "none", "net spin moment": 0.0}, "volume_above_measured_percent": 3.3, "vCPU_hours": 1.5, "longest_run": "Our DFT code, B3LYP relaxation (2 atoms, 1,372 k-points, 5 steps): 3.6 min on 16 vCPUs (Intel Xeon)"}, {"method": "HSE06", "program": "our DFT code", "values": {"magnetic order": "none", "net spin moment": 0.0}, "volume_above_measured_percent": -0.1, "vCPU_hours": 1.6, "longest_run": "Our DFT code, HSE06 relaxation (2 atoms, 1,372 k-points, 4 steps): 3.2 min on 16 vCPUs (AMD EPYC)"}, {"method": "HSE06+D3", "program": "our DFT code", "values": {"magnetic order": "none", "net spin moment": 0.0}, "volume_above_measured_percent": -4.5, "vCPU_hours": 1.1, "longest_run": "Our DFT code, HSE06+D3 relaxation (2 atoms, 1,372 k-points, 5 steps): 2.1 min on 16 vCPUs (Intel Xeon)"}, {"method": "HSEsol", "program": "our DFT code", "values": {"magnetic order": "none", "net spin moment": 0.0}, "volume_above_measured_percent": -2.4, "vCPU_hours": 1.1, "longest_run": "Our DFT code, HSEsol relaxation (2 atoms, 1,372 k-points, 5 steps): 1.9 min on 16 vCPUs (AMD EPYC)"}, {"method": "PBE0", "program": "our DFT code", "values": {"magnetic order": "none", "net spin moment": 0.0}, "volume_above_measured_percent": -0.1, "vCPU_hours": 1.4, "longest_run": "Our DFT code, PBE0 single point (2 atoms, 1,372 k-points, spin-polarised): 1.8 min on 16 vCPUs (Intel Xeon)"}, {"method": "r²SCAN0", "program": "our DFT code", "values": {"magnetic order": "none", "net spin moment": 0.0}, "volume_above_measured_percent": -0.8, "vCPU_hours": 1.4, "longest_run": "Our DFT code, r²SCAN0 relaxation (2 atoms, 1,372 k-points, 5 steps): 1.9 min on 16 vCPUs (AMD EPYC)"}, {"method": "r²SCANh", "program": "our DFT code", "values": {"magnetic order": "none", "net spin moment": 0.0}, "volume_above_measured_percent": 0.0, "vCPU_hours": 1.8, "longest_run": "Our DFT code, r²SCANh single point (2 atoms, 1,372 k-points, spin-polarised): 3.0 min on 16 vCPUs (Intel Xeon)"}]}, "without_a_value": [{"methods": ["r²SCAN-L in VASP"], "why": "Our set-up doesn't run it."}, {"methods": ["OFR2 in VASP"], "why": "Our set-up doesn't run it."}]}